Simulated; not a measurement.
{"formula": "Ge2Sb2Te5", "space_group": "P-3m1", "property": "Seebeck coefficient against doping and temperature", "of": {"carriers": "holes"}, "method": {"name": "Boltzmann equation at a constant relaxation time, on r²SCAN's bands with spin–orbit coupling and without rVV10", "program": "The DFT code and BoltzTraP2 26.3.1", "known_error": "In our tests on six undoped semimetals at 300 K, it had the wrong sign in four, and missed the measured coefficients by 9 to 177 μV/K. In our tests on 18 doped crystals with gaps under 1 eV in r²SCAN, it missed 76 measured coefficients by 24 μV/K in the median, and nine in ten by under 100. Our checks add no k-points between the lines that a note describes, so a value can occasionally be off by several times what they show, above all where many bands cross near an edge, as in a supercell."}, "notes": ["Each mass is that of one parabolic band with as many holes and the same conductivity or Seebeck coefficient. Those are of the holes alone, and count the undoped crystal's own among them.", "The values without an axis are for grains of all orientations side by side.", "While one sign of carrier conducts, the coefficient depends on how the relaxation time changes with energy, and not on its length. The second set of values has scattering in proportion to the density of states, which in doped crystals missed measurements by more, nearly always falling short, and sometimes had the wrong sign.", "Doping only moves the Fermi level in the static crystal's bands, which is crude at 10²¹ per cm³. Phonon drag and polarons are left out, and whether the crystal can be so doped or so heated isn't calculated."], "caution": "Some of these results are doubtful; see the notes after them.", "structure": {"cell": {"a": 4.212, "c": 17.708}, "sites": [["Ge", "2c", 0, 0, 0.3343], ["Sb", "2d", "1/3", "2/3", 0.1138], ["Te", "1a", 0, 0, 0], ["Te", "2d", "1/3", "2/3", 0.4136], ["Te", "2d", "1/3", "2/3", 0.7877]], "relaxed_in": "r²SCAN+rVV10", "starting_structure": "a calculated one from the Materials Project"}, "values": {"net_doping_per_cm3": [1e+18, 1e+19, 1e+20, 1e+21], "seebeck_coefficient_microvolt_per_K": {"300 K": [74, 134, 83, 13], "600 K": [16, 30, 90, 26], "900 K": [-9, -4, 37, 47]}, "seebeck_coefficient_with_scattering_by_density_of_states_microvolt_per_K": {"300 K": [108, null, 1, 2], "600 K": [64, 62, 41, 0], "900 K": [52, 52, 48, 2]}, "seebeck_coefficient_by_axis_microvolt_per_K": {"a": {"300 K": [73, 133, 83, 12], "600 K": [16, 30, 89, 22], "900 K": [-7, -3, 36, 40]}, "c": {"300 K": [79, 143, 84, 19], "600 K": [10, 26, 93, 44], "900 K": [-16, -10, 37, 74]}}, "conductivity_over_relaxation_time_1e18_per_ohm_m_s": {"300 K": [2.5, 3.5, 15, 38], "600 K": [9.1, 9.3, 14, 39], "900 K": [16, 16, 17, 39]}, "conductivity_over_relaxation_time_by_axis_1e18_per_ohm_m_s": {"a": {"300 K": [3.2, 4.5, 19, 47], "600 K": [11, 12, 17, 47], "900 K": [20, 20, 22, 47]}, "c": {"300 K": [1.1, 1.6, 7.3, 21], "600 K": [4.4, 4.5, 6.6, 22], "900 K": [8.0, 8.0, 8.7, 23]}}, "undoped_seebeck_coefficient_microvolt_per_K": {"300 K": 61, "600 K": 14, "900 K": -9}, "undoped_seebeck_coefficient_with_scattering_by_density_of_states_microvolt_per_K": {"300 K": 111, "600 K": 64, "900 K": 52}, "undoped_seebeck_coefficient_by_axis_microvolt_per_K": {"a": {"300 K": 61, "600 K": 15, "900 K": -8}, "c": {"300 K": 66, "600 K": 9, "900 K": -16}}, "undoped_conductivity_over_relaxation_time_1e18_per_ohm_m_s": {"300 K": 2.5, "600 K": 9.1, "900 K": 16}, "undoped_conductivity_over_relaxation_time_by_axis_1e18_per_ohm_m_s": {"a": {"300 K": 3.2, "600 K": 11, "900 K": 20}, "c": {"300 K": 1.1, "600 K": 4.4, "900 K": 8.0}}, "undoped_carriers_of_each_sign_per_cm3": {"300 K": 6.5e+18, "600 K": 4.3e+19, "900 K": 1.1e+20}, "fermi_level_below_the_valence_band_top_eV": {"300 K": [0.01, 0.03, 0.11, 0.41], "600 K": [0.03, 0.03, 0.09, 0.4], "900 K": [0.04, 0.05, 0.09, 0.39]}, "conductivity_mass_in_electron_masses": {"300 K": [0.1, 0.11, 0.19, 0.73], "600 K": [0.21, 0.21, 0.25, 0.73], "900 K": [0.31, 0.32, 0.34, 0.73]}, "seebeck_mass_in_electron_masses": {"300 K": [0.45, 0.48, 0.63, 0.44], "600 K": [0.58, 0.58, 0.58, 0.44], "900 K": [0.56, 0.56, 0.55, 0.54]}, "highest_power_factor_over_relaxation_time_1e10_W_per_m_K2_s": {"300 K": 12, "600 K": 12, "900 K": 8.9}, "doping_at_that_power_factor_per_cm3": {"300 K": 5e+19, "600 K": 2e+20, "900 K": 4e+20}, "seebeck_coefficient_at_that_power_factor_microvolt_per_K": {"300 K": 112, "600 K": 85, "900 K": 60}, "gap_of_these_bands_eV": 0.05}, "ground_state": {"method": "r²SCAN+rVV10", "program": "dft", "energy_above_hull_meV_per_atom": 29, "magnetic_order": "none"}, "notes_on_the_results": {"notes": ["The undoped crystal's own electrons and holes change the coefficient by 10 μV/K or more up to 10¹⁹ per cm³ at 300 K, up to 10²⁰ at 600 K and up to 10²⁰ at 900 K, and the second set's often at heavier doping and lower temperature too. Those values, of which some even have their sign reversed, hang on the gap, and on giving electrons and holes the same relaxation time. r²SCAN usually makes a gap too narrow.", "The bands have a gap of 0.05 eV, against an overlap of 0.06 eV without spin–orbit coupling. A narrow gap or an overlap can change much with the method, and these results with it.", "The sums count the calculated bands' states within 1.2 eV of the band edges, with BoltzTraP2's limit on the Fermi function's argument (fd._FD_XMAX) set to 60. For the second set, our script finds the mean squared velocity at each energy in bins of 0.005 meV, on up to eight randomly shifted k-meshes.", "BoltzTraP2 interpolated the bands from 3,373 k-points that symmetry leaves distinct, and misses further points near the edges by about 1 meV. The crystal's lattice planes lie up to 17.7 Å apart, so each k-point near a band edge was put on a line of 16 across the zone, at right angles to those planes. As a check, the sums were repeated with lines of half as many, and with a Fourier series that is smoother from one line to the next, and on a coarser mesh of the interpolated bands, each time with other random shifts. That changes the given tables of Seebeck coefficients and conductivities by 5% or less, with a coefficient's size taken as at least 86 μV/K and at most 500. Any that it changes by over 5%, or doesn't give, is null, as is an axis's coefficient wherever its conductivity is. So is any mass or power factor that rests on one, or itself changes by over 10%, or whose best doping isn't settled.", "If the real crystal has a gap, even HSE06 may leave it too narrow or closed, since the structure was relaxed without one, which can move the bonds that set it.", "The undoped values hang on the gap, and the coefficient above all on the assumption that electrons and holes have the same relaxation time. At 900 K the two sets disagree even in its sign, so the bands alone don't settle it.", "The highest power factor is sought among the dopings of 10¹⁷ to 10²¹ per cm³ that give the coefficient the carriers' own sign, and leave the Fermi level within 0.5 eV of the gap. At 600 and 900 K its coefficient is under 100 μV/K in size, so the carriers' own conduction of heat would leave a poor thermoelectric.", "The remaining notes are on the crystal's structure and ground state.", "The ground state's bands, in r²SCAN+rVV10, touch or overlap only slightly, and that functional can close a real gap.", "Spin–orbit coupling takes the ground state's density of states at the Fermi level from 0.06 to 0.03 per eV per atom."]}, "run_times": {"this_property": ["r²SCAN single point, 2 runs (9 atoms): 2 s (36 k-points) and 12 s (441 k-points) on 4 vCPUs (AMD EPYC).", "r²SCAN single point with band energies, 2 runs (9 atoms, 225 k-points): 24 s (bands at 115 k-points) and 38 s (bands at 308 k-points) on 16 vCPUs.", "r²SCAN single point with band energies, 2 runs (9 atoms, 225 k-points): 27 s (bands at 23 k-points) and 36 s (bands at 52 k-points) on 4 vCPUs (AMD EPYC).", "r²SCAN+SOC single point with band energies, 16 runs (9 atoms, 225 k-points): from 49 s (bands at 27 k-points) to 15 min (bands at 243 k-points) on 16 vCPUs, summing to 2.2 h.", "BoltzTraP2, band interpolation and Boltzmann transport, 4 runs (9 atoms, 9 bands): from 66 s (1,697 irreducible k-points) to 3.2 min (3,373 irreducible k-points) on 4 vCPUs, summing to 9.0 min.", "Together these used 37 vCPU-hours."]}}